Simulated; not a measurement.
{"formula": "NbMn2Ga5", "space_group": "I4/mmm", "property": "magnetocrystalline anisotropy and orbital moments", "method": {"name": "r²SCAN with spin–orbit coupling, in the projected form, by second variation, summed by tetrahedra", "program": "dft", "known_error": "On 20 ferromagnetic metals in our tests, given their measured structures and orders, it had the measured easy direction for 16 and the anisotropy constant within a factor of two for 10, but another order can reverse its sign. r²SCAN has no unique form for spins that can tilt. On 60 random magnets with small cells, in the DFT code but with smearing, older PAW data and coarser k-meshes, the spin–orbit part in its multicollinear form, which we trust less, differed from the projected form's by a median of 21%, and had the other sign for 6. In the projected form, second variation came within 10% of self-consistent runs for 56 of the 58 of those that had both."}, "notes": ["The anisotropy is for 0 K, and includes the dipolar energy. We haven't tested the orbital moments against measurements.", "An element's sites are numbered as they come in the structure.", "The remaining notes are on the crystal's structure and ground state.", "r²SCAN can give a metal moments that are too large, or that the real one lacks, and can choose the wrong order."], "caution": "Some of these results are doubtful; see the notes after them.", "structure": {"cell": {"a": 3.861, "c": 15.778}, "sites": [["Nb", "2a", 0, 0, 0], ["Mn", "4e", 0, 0, 0.2453], ["Ga", "2b", 0, 0, 0.5], ["Ga", "8g", 0, 0.5, 0.1358]], "relaxed_in": "r²SCAN", "starting_structure": "a calculated one from the Alexandria database"}, "values": {"anisotropy_constant_MJ_per_m3": 0.0096, "anisotropy_energy_meV_per_magnetic_atom": 0.0035, "easy_axis": "c", "direction_is_clear_of_the_k_point_error": false, "spin_magnetisation_T": 0.57, "orbital_moments_μB": {"spins along c": {"Nb": -0.005, "Mn": 0.019}, "spins along a": {"Nb": -0.005, "Mn": 0.015}}}, "ground_state": {"method": "r²SCAN", "program": "dft", "energy_above_hull_meV_per_atom": 57, "magnetic_order": "ferromagnetic"}, "notes_on_the_results": {"notes": ["Spin–orbit coupling is added to the collinear state by second variation. In r²SCAN the spin moments within atomic spheres are Nb −0.12, Mn 3.12, Ga2 −0.07 μB.", "The easy axis comes out as c. Spins at right angles to it, along a, cost 0.0035 meV per magnetic atom more, so K = 0.0096 MJ/m³, to within about 0.0120 from the k-points and how they are summed. K is too near its error, so which direction is easier isn't settled.", "In meV per magnetic atom, the energy along a less that along c is made of +0.119 from spin–orbit coupling in second variation with smearing, +0.004 from removing the smearing and −0.119 from the dipolar fields between the atoms (without a sample's shape). Half the change in each element's spin–orbit energy is Nb +0.024, Mn +0.093, Ga −0.003. That splits what two elements cause together equally between them, and would add up to the first part if second order were exact.", "Orbital moments are means over a site's atoms, projected on orthogonalised (Löwdin) atomic orbitals, in second variation, and positive where parallel to the atom's spin.", "The anisotropy field 2|K|/M would be 0.042 T and the hardness 0.19, but no field, magnetic hardness or energy product is given as a value, since K's sign isn't settled.", "The dipolar part is summed over the spin density of the run without spin–orbit coupling. It leaves out each atom's field on itself, taking an atom to be all the points that lie nearest to it. With touching spheres as the atoms, it would be −0.117 meV per magnetic atom, in place of −0.119.", "In its projected form, r²SCAN sees the spin density only along the direction that is being tested, so a tilt of the spins away from that direction has no exchange field.", "The finest k-mesh has 4,096 points. The directions' energies are summed on it by tetrahedra, which have no smearing but converge more slowly with the k-mesh. The density, the spin and orbital moments and the elements' shares have a Gaussian smearing of 0.1 eV. The PAW data and the cutoff, of 528 eV, are the defaults of the DFT code."]}, "run_times": {"this_property": ["r²SCAN single point (8 atoms, 512 k-points, spin-polarised): 13 s on 4 vCPUs (Intel Xeon).", "NumPy and SciPy, dipolar sum over the spin density: 2 s on 4 vCPUs (Intel Xeon).", "r²SCAN single point with force-theorem magnetic anisotropy, continued from the converged state, 2 runs (8 atoms, 512 k-points, spin-polarised): 46 s and 2.0 min (4,096-point k-mesh for the non-self-consistent bands) on 4 vCPUs (Intel Xeon).", "Together these used 12 vCPU-minutes."]}}